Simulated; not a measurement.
{"formula": "Fe(C3H6O)2(SCN)2", "space_group": "P-1", "property": "orbital make-up of the electronic states", "method": {"name": "r²SCAN+rVV10, with Löwdin's projections of the states", "program": "our DFT code", "known_error": "In our tests on 61 crystals, our DFT code and VASP agreed within 0.05 eV on a centre and 1 point on a share nine times in ten, but another choice of orbitals often changes a share by 10 to 60% of itself, and typically moves a centre by 0.1 eV, or by 0.3 for an early metal's d and 0.7 for a metal's p."}, "notes": ["Our DFT code projects the states on free atoms' orbitals, made orthogonal by Löwdin's method, and our own script averages over energy, so counts and shares are approximate.", "A shell's centre is the mean energy of the middle 80% of its filled states, over all its element's atoms, and its marks are the means around their 10% and 90% points. Its count includes its share of the bonds, so a formally empty shell has one too.", "What a shell has below the lowest energy that is counted, as in the 2s bands of N, O and F, is left out, so its count can be short.", "Energies are from the valence-band top, and states are counted down to −12 eV. A shell may have gaps between its marks, so its centre is a mean and needn't be a level. Weight in a distant band can pull a mark far out, and the centre too.", "The shares of the highest filled and the lowest empty state are means over any states that are degenerate with them. Those within 0.3 eV can differ, since a flatter band nearby can outweigh that state.", "The rest of the states lies in shells that aren't named, such as most elements' outer s, or in no orbital, as between the atoms. Most metals' empty p shells aren't projected on, so their neighbours' counts and shares take in part of that weight.", "The remaining notes are on the crystal's structure and ground state.", "Without a U, the gap in r²SCAN+rVV10 of a compound with moments on an open d shell can be several times too narrow.", "r²SCAN+rVV10 can choose the wrong magnetic order, or give one to a crystal that really has none."], "caution": "The crystal's structure or ground state is in some doubt; see the notes after the results.", "structure": {"cell": {"a": 5.646, "b": 7.476, "c": 7.644, "alpha": 108.08, "beta": 100.25, "gamma": 96.9}, "sites": [["N", "2i", 0.24, 0.895, 0.8428], ["H", "2i", 0.0359, 0.5577, 0.7559], ["H", "2i", 0.1505, 0.6199, 0.4453], ["H", "2i", 0.1558, 0.3534, 0.6432], ["H", "2i", 0.3975, 0.5421, 0.1676], ["H", "2i", 0.406, 0.7295, 0.0651], ["H", "2i", 0.4795, 0.7825, 0.3141], ["Fe", "1a", 0, 0, 0], ["C", "2i", -0.0081, 0.4027, 0.6805], ["C", "2i", 0.103, 0.6916, 0.1941], ["C", "2i", 0.3613, 0.6854, 0.1798], ["C", "2i", 0.4136, 0.8583, 0.7847], ["O", "2i", 0.0322, 0.2313, 0.893], ["S", "2i", 0.3421, 0.1925, 0.2914]], "relaxed_in": "r²SCAN+rVV10", "starting_structure": "a measured one from the Crystallography Open Database"}, "values": {"filled_shells": {"N 2p": {"electrons_per_atom": 3.8, "centre_eV": -5.25, "lower_mark_eV": -8.1, "upper_mark_eV": -2.1}, "H 1s": {"electrons_per_atom": 0.6, "centre_eV": -6.62, "lower_mark_eV": -9.2, "upper_mark_eV": -5.2}, "Fe 3d": {"electrons_per_atom": 6.2, "centre_eV": -3.17, "lower_mark_eV": -6.3, "upper_mark_eV": -0.3}, "C 2p": {"electrons_per_atom": 2.6, "centre_eV": -6.57, "lower_mark_eV": -8.6, "upper_mark_eV": -4.5}, "O 2p": {"electrons_per_atom": 4.6, "centre_eV": -6.05, "lower_mark_eV": -9.9, "upper_mark_eV": -2.8}, "S 3p": {"electrons_per_atom": 4.3, "centre_eV": -3.7, "lower_mark_eV": -7.6, "upper_mark_eV": -1.8}}, "shares_within_0.3_eV_of_the_valence_band_top_percent": {"Fe 3d": 85, "C 2p": 8, "S 3p": 5, "the rest": 2}, "shares_within_0.3_eV_of_the_conduction_band_bottom_percent": {"Fe 3d": 71, "C 2p": 18, "H 1s": 3, "S 3p": 2, "O 2p": 2, "N 2p": 1, "the rest": 2}, "shares_of_the_highest_filled_state_percent": {"Fe 3d": 91, "C 2p": 6, "S 3p": 1, "the rest": 2}, "shares_of_the_lowest_empty_state_percent": {"Fe 3d": 68, "C 2p": 21, "H 1s": 4, "O 2p": 2, "N 2p": 1, "S 3p": 1, "the rest": 3}, "other_spins_edge_below_the_valence_band_top_eV": 0.74, "other_spins_edge_above_the_conduction_band_bottom_eV": 0.96, "top_and_bottom_have_opposite_spins": false}, "ground_state": {"method": "r²SCAN+rVV10", "program": "our DFT code", "energy_above_hull_meV_per_atom": 219, "magnetic_order": "ferromagnetic", "kind_of_order_is_decided_in_this_method": false}, "notes_on_the_results": {"notes": ["The remaining notes are on the crystal's structure and ground state.", "Its volume ends 5% smaller than in the measured structure from which it began. The calculation leaves out thermal and zero-point expansion.", "The magnetic order is undecided, since the lowest states are too close to rank with confidence."]}, "run_times": {"this_property": ["Our DFT code, r²SCAN+rVV10 single point with density of states (27 atoms, 120 k-points, 640-point k-mesh for the density of states, spin-polarised): 2.0 min on 16 vCPUs (AMD EPYC)."]}}